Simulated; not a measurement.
{"formula": "Na2Sc2NpSe6", "space_group": "C2/m", "property": "magnetic ordering temperature, exchange couplings and magnons", "method": {"name": "r²SCAN+rVV10 fit to collinear orders' energies, with a classical Monte Carlo", "program": "The DFT code and UppASD 6.0.2", "known_error": "Our tests had too few crystals with such spins to give its error."}, "notes": ["These values belong to the calculated collinear order, which may well not be the real one, and another order would have others.", "The couplings are from the energies of collinear orders, with the relaxed crystal held. 10 runs were made, in cells of up to 22 atoms. The k-meshes have 18 to 24 points.", "The Curie–Weiss temperature is much rougher than an ordering temperature, and can have the wrong sign where couplings compete.", "With the same couplings, quantum spins S would have mean-field and Curie–Weiss temperatures (S + 1)/S times as large as these classical ones.", "The remaining notes are on the crystal's structure and ground state.", "A partly filled 5f shell has several states in r²SCAN, and a calculation can end in one that is up to 0.1 eV per atom above the lowest, with another gap and another ranking of the magnetic orders.", "The ground state's moments on neptunium are the spins alone, without the orbital moments that spin–orbit coupling brings. The real moments on neptunium, and their order, may be quite different, or they may vanish.", "r²SCAN puts the filled 5f levels of neptunium too high and the empty ones too low, so the real gap may be much wider than r²SCAN's.", "r²SCAN+rVV10 can choose the wrong magnetic order, or give one to a crystal that really has none."], "caution": "Some of these results are doubtful; see the notes after them.", "structure": {"cell": {"a": 6.839, "b": 11.917, "c": 7.24, "beta": 108.26}, "sites": [["Na", "4g", 0, 0.1646, 0], ["Sc", "4h", 0, 0.333, 0.5], ["Np", "2c", 0, 0, 0.5], ["Se", "4i", 0.2701, 0, 0.2765], ["Se", "8j", 0.2446, 0.1716, 0.7231]], "relaxed_in": "r²SCAN+rVV10", "starting_structure": "a calculated one from the Alexandria database"}, "values": {"neel_temperature_K": null}, "ground_state": {"method": "r²SCAN+rVV10", "program": "dft", "energy_above_hull_meV_per_atom": 31, "magnetic_order": "antiferromagnetic"}, "notes_on_the_results": {"notes": ["Because of the f moments of Np, none of the figures below is given as a value.", "They are fitted to E = −Σ J e·e over pairs of unit vectors, so a positive J favours parallel spins. There are 5 couplings, out to 9.2 Å, which take in those of longer bonds. They have as many terms as there are energies, so nothing tests the fit. The spins are Np 3.0 μB, by the orders' net moments. Spin–orbit coupling is left out, and the functional describes the f moments of Np badly, so what follows may be far from the truth.", "The chief couplings in meV, each with the first atom's number of such neighbours and how their spins lie: Np–Np −0.30 (2 at 6.84 Å, parallel), −0.40 (4 at 6.87 Å, opposed), −0.03 (2 at 7.24 Å, parallel), +0.02 (2 at 8.26 Å, parallel), −0.05 (4 at 9.17 Å, opposed).", "All of one atom's couplings add up to: Np +1.20 meV. In such a sum each counts as positive where it favours this order. In the model, parallel spins lie 1.8 meV per spin above this order, with the structure held.", "Cooled in UppASD, the model ends in a spiral or canted state, 0.08 meV per spin below this order. That gain is 11.2% of the cooled state's energy. In that state the Np–Np pairs at 6.84 Å that are parallel in this order have a mean cosine of −0.14, and the Np–Np pairs at 6.87 Å that are opposed in this order have a mean cosine of −0.65.", "In a classical Monte Carlo (UppASD) the cooled state orders at 2.7 K, against 5.2 K in mean field. That state isn't the collinear order that was calculated. The Curie–Weiss temperature is −9.4 K for these classical spins."]}, "run_times": {"this_property": ["r²SCAN+rVV10 single point, 10 runs (22 atoms, spin-polarised): from 56 s to 3.2 min (both of those: 24 k-points) on 16 vCPUs (Intel Xeon), summing to 17 min.", "UppASD, classical Heisenberg Monte Carlo temperature scan with the model's ground state (2 spins and 14 couplings per cell, supercells of some thousands of spins): 32 s on 16 vCPUs (AMD EPYC).", "Together these used 4.8 vCPU-hours."]}}